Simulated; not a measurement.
{"formula": "Ba2Zn7F18", "space_group": "P-1", "property": "large polarons", "method": {"name": "r²SCAN, by Fröhlich's model and Feynman's solution of it, from the band masses, the Born charges and the vibrations at Γ", "program": "dft", "known_error": "In our tests on six simple semiconductors and halides, the electrons' coupling lay within 20% of the value that follows from measurements in five (listed by Devreese, arXiv:cond-mat/0004497) and was half of it in CuCl (whose measured phonon we took from memory), and holes, edges of d or f bands and compounds of Pb, Bi or Po weren't tested."}, "notes": ["Masses are in electron masses, at the polar phonons' energy from each band edge, and α is the Fröhlich coupling. The model leaves out short-range forces, which can trap a carrier whatever its α.", "Here k is in the reciprocal vectors of the cell that is given.", "The remaining notes are on the crystal's structure and ground state.", "The gap of a halide in r²SCAN is typically 25 to 35% too narrow, by our tests."], "caution": "Some of these results are doubtful; see the notes after them.", "values": {"electron_frohlich_coupling": 3.96, "electron_polaron_binding_meV": 178, "electron_polaron_mass_m_e": 1.2, "hole_frohlich_coupling": null, "hole_polaron_binding_meV": null, "hole_polaron_mass_m_e": null, "mean_longitudinal_polar_phonon_meV": 43}, "structure": {"cell": {"a": 7.015, "b": 7.298, "c": 7.484, "alpha": 94.25, "beta": 92.98, "gamma": 116.28}, "sites": [["Ba", "2i", 0.3152, 0.689, 0.1316], ["Zn", "1a", 0, 0, 0], ["Zn", "2i", 0.1792, 0.3804, 0.6941], ["Zn", "2i", 0.1913, 0.8717, 0.6794], ["Zn", "2i", 0.391, 0.2693, 0.3773], ["F", "2i", 0.0803, 0.283, 0.9299], ["F", "2i", 0.0925, 0.126, 0.263], ["F", "2i", 0.101, 0.6048, 0.7832], ["F", "2i", 0.1107, 0.7736, 0.4244], ["F", "2i", 0.2835, 0.0093, 0.9442], ["F", "2i", 0.2994, 0.1769, 0.6227], ["F", "2i", 0.3194, 0.5119, 0.4726], ["F", "2i", 0.4797, 0.561, 0.8233], ["F", "2i", 0.4982, 0.9264, 0.6838]], "relaxed_in": "r²SCAN", "starting_structure": "a measured one from the Crystallography Open Database"}, "ground_state": {"method": "r²SCAN", "program": "dft", "energy_above_hull_meV_per_atom": 0, "magnetic_order": "none"}, "notes_on_the_results": {"notes": ["ε∞ is 2.44 and ε₀ is 9.54, and 1/ε∞ − 1/ε₀, as a mean over directions, is 0.305. The longitudinal polar modes that screen most lie between 20 and 63 meV. One mean stands for them only roughly.", "Electrons, at Γ: the conductivity mass is 0.50, and α uses ⟨√m⟩² = 0.50. Summed over the polar modes, α is 3.96, and with a mean phonon of 43 meV the length √(ħ/2mω) is 13.4 Å. The polaron is bound by 178 meV, and its mass is 1.2.", "Holes, at a point near k = (0.34, −0.09, 0.47): the conductivity mass is 6.7, and α uses ⟨√m⟩² = 8.6. Summed over the polar modes, α is 16.36, and with a mean phonon of 43 meV the length √(ħ/2mω) is 3.2 Å. The polaron is bound by 1340 meV, and its mass is 28000. With the band's anisotropy, the coupling is taken to add to the polaron's mass as α = 21.99 would in a round band. By direction and band, the masses run from about 3.2 to 30 or more, so one mass stands for them only roughly. The polaron's binding and mass are unsure, since so strongly coupled a carrier may well trap itself and hop, which a large polaron's model doesn't describe. None of these numbers for the holes counts as a value, since in r²SCAN another valley at a point near k = (0.16, −0.13, 0.25), or a flat stretch of the band, lies within 0.05 eV of their edge, and the model leaves that out."]}, "run_times": {"this_property": ["r²SCAN DFPT Γ-point phonons, permittivity and Born charges with their ground state (27 atoms, 36 k-points, further k-points of its own for the field's response): 69 s on 16 vCPUs (AMD EPYC).", "r²SCAN single point with band energies, 5 runs (27 atoms, 36 k-points): from 8 s (bands at 1 k-point) to 47 s (bands at 393 k-points) on 16 vCPUs (AMD EPYC), summing to 1.7 min.", "Together these used 45 vCPU-minutes."]}}